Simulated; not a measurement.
{"film": "amorphous In–Ga–Zn oxide (In:Ga:Zn = 1:2:1)", "defect": "one H in an oxygen vacancy", "series": "Single H atoms in oxygen vacancies in amorphous In–Ga–Zn oxide (In:Ga:Zn = 1:2:1), from site to site", "method": "Plane-wave PAW DFT in our DFT code, at the one k-point (¼, ¼, ¼) and at the film's own fixed lattice. r²SCAN found the structures, with the middle of a smooth cutoff at 330 eV in the searches and then at 540 eV. HSE06, DD-PBE0 and HISS are single points at those structures, at 510 eV. DD-PBE0 has 1/ε∞ = 0.287 of exact exchange, by the film's calculated ε∞, and HISS is a double range-separated hybrid. An even number of electrons was relaxed without spin, and then tested for a lower magnetic state in r²SCAN, but in the hybrids only at saddles with a narrow gap. \"HSE06, relaxed\" is no single point, but has each structure converged again in HSE06. At each charge DFT relaxed starting structures about the site, and for a full shell that stayed there a learned potential proposed more. The lowest form at the site was taken, which needn't be the lowest in the cell. Where hops were searched, it then settled, step by step, into any lower minimum that it reaches with its electrons kept, either over less than 0.2 eV or, if that minimum is no hop away, by a way no higher than its lowest hop. Values are for the settled form unless they say otherwise. Only forms with the H on metal were searched, and a hydroxyl beside trapped electrons may lie lower. Further electrons count as the defect's if a metal within 4.2 Å of the H has a good share of them, so their trap may be a new bond beside it. Some starts at −1 moved metals or an O by 1 to 3 Å to make room for one, and how fast such a form arises is unknown. The learned potential followed up only the first round of those starts, and only where that gave a new or lower form. A formation energy has the Fermi level at the conduction edge, counts O from ½O₂ and H from ½H₂ at rest, and has Kumagai and Oba's correction for a charge's images. A level (q/q′) is the Fermi level at which those charges tie. Levels are counted from the same method's conduction edge in the perfect cell, with its atoms at rest, so a negative one is in the gap and a positive one in the band. That edge is at Γ, from a 2×2×2 mesh. Electrons that spread over more than a quarter of the atoms are the band's, and give no value. Atoms' shares and charges, lengths and harmonic wavenumbers are r²SCAN's. A free energy adds the ideal gas and three modes for each atom that comes or goes, and no other change in the film's vibrations or edges. To see whether the glass itself had relaxed, each full shell's form was undone, with any missing O put back in the best of up to 25 holes. A form one hop away wasn't, and may include such a gain. It's the end of one of the lowest few hops, and others may end lower. In, Ga and Zn count as bonded to O within 2.65, 2.35 and 2.5 Å, and to H within 2.45, 2.2 and 2.25. A bond to O is broken or made if it passes that by 0.15 Å on both sides. Coordinates are in Å from the O, the vacant site, the H or the middle of two H.", "film's_making": "The film is modelled by 8 cubic, periodic and stoichiometric cells of 171 atoms, with no surface and no hydrogen of their own. A learned potential cooled each from a melt, at 10 K/ps from 1,900 to 700 K, at no pressure. r²SCAN relaxed the cells to zero pressure, though a cube keeps a shear stress of about 1 GPa, and aged them: it put a vacancy (neutral, and +2) or a proton at each O, or a hydride beside each metal atom, relaxed, undid that and relaxed again, and kept any form that was over 0.04 eV lower with no O–O or metal–metal bond. A wider search can still find lower ones. A sputtered or ALD film isn't made so, and its structure may differ.", "known_errors": "At 34 sites r²SCAN's search was repeated with twice the effort and another seed. Of their 60 forms, 49 kept their energy within 0.05 eV. Seven came out lower, by up to 0.4 eV (about 30% of r²SCAN's gap), and four higher, by up to 0.75. Forms in five compositions were relaxed again in cells eight times as large, in r²SCAN at the lower cutoff and with no new search. Some bare vacancies then gave their electrons to the band, and fell by 0.4 to 1.5 eV (30% of r²SCAN's gap or more), so the small cell can hold forms that a film wouldn't. They were all three neutral ones whose filled level lay within 0.3 eV of the conduction edge, three of 13 from there to 0.7, and seven of nine at +1 within 0.6, but none of 13 deeper forms. With electrons kept at the defect, 39 levels moved by 0.05 eV (root mean square; 4% of that gap), and 81 formation energies by 0.06, but 20 others, in which more than five atoms move over 0.5 Å, by 0.18 (15%). At the same structures, 16 r²SCAN levels differed in VASP by 0.04 eV, and 40 formation energies by 0.07 (root mean squares; 3 and 5% of the gap). From each method's conduction edge, 29 levels lay on average 0.57 eV higher in r²SCAN than in the RPA with G₀W₀'s edge, and 0.40 higher in HSE06 (19 and 14% of G₀W₀'s gap). DD-PBE0's and HISS's differed from the RPA's by 2 and 5% of it (root mean squares), though their gaps are 17% wider. Those tests were made before starts that rearrange the film were added at −1. With about twice the starts, that form's energy then stayed within 0.05 eV at 11 of 16 sites, fell at two, by up to 0.7 eV (about half of r²SCAN's gap), and rose at three, by up to 0.5. In cells eight times as large, 20 forms with two electrons trapped beside one H were relaxed again too. Five of the nine whose filled level lay over r²SCAN's conduction edge or within 0.3 eV of it gave them to the band, but none of 11 deeper ones. With their electrons kept, their levels moved by 0.05 eV (root mean square; 3% of r²SCAN's gap). ", "lab_check": "We found no measured thermodynamic level or formation energy of this defect in an amorphous film, so those and their trends with composition are unchecked. In crystalline ZnO, r²SCAN makes H on an O site a shallow donor, as is observed. Five of hydrogen's harmonic wavenumbers in crystalline ZnO and In₂O₃ were 5.3% from measured ones in r²SCAN (root mean square, with the stretches' anharmonicity taken out), which just misses our bar of 5%. This defect's two were 8% low and 5% high. HSE06's gap of amorphous InGaZnO₄ is 21% under measured ones, and DD-PBE0's and HISS's are 8 to 9% over.", "cell": {"atoms": "In18 Ga36 Zn18 O99", "side_Å": 12.93, "film's_density_g/cm³": 5.66}, "site": "cell 8, site 122 (InGa2), an O that was chosen at random, apart from its cell's others", "that_O_in_the_perfect_film": {"its_metals_(and_how_many_O_each_has)": "Ga at 1.83 Å (5 O), Ga at 1.89 Å (5 O), In at 2.24 Å (6 O)", "Bader_charge_e": -1.32, "electron's_potential_energy_over_the_mean_at_O_eV": 0.09, "atoms_within_3.5_Å_xyz": "O 0.00 0.00 0.00; Ga 1.51 0.85 -0.58; Ga -0.76 -1.70 -0.33; In -0.74 1.71 1.25; O 1.38 2.17 1.20; O -2.45 0.54 1.58; O 2.01 -0.20 -2.18; O 1.00 2.40 -1.49; O -2.64 -1.32 -0.59; O -1.92 2.23 -0.92; O 0.53 -3.05 -0.01; O -0.06 0.79 3.01; O -1.35 -2.41 1.50; O -0.94 -1.99 -2.26; In -3.30 0.65 -0.27; Ga -0.61 2.49 -2.36"}, "cell's_gap_eV": {"r²SCAN": 1.71, "HSE06": 2.87, "DD-PBE0": 3.94, "HISS": 3.82, "HSE06, relaxed": 2.92}, "calculated_static_permittivity_in_the_correction": 12.2, "charges": [{"charge": "+1", "starting_structures": "26", "hydrogen_is": "H on metal", "hydrogen": [{"nearest_O_Å": 2.741, "its_metals": "Ga at 1.55 Å (3 O)", "Bader_charge_e": -0.38}], "from_the_chosen_site_Å": 0.72, "film's_change": {"furthest_move": "O by 1.25 Å", "move_over_0.5_Å": "4 O, 1 In, 2 Zn and 1 Ga", "bonds_broken": "1 In–O, 1 Ga–O and 2 Zn–O", "bonds_made": "1 In–O and 2 Zn–O"}, "atoms_within_3.5_Å_xyz": "H 0.00 0.00 0.00; Ga 0.74 1.33 -0.31; Ga -1.45 -1.81 -0.66; O -2.43 -0.36 -1.22; O -0.02 -2.81 -0.12; O 0.57 2.49 1.19; O 2.60 1.34 -0.65; O 1.49 -0.39 -2.58; O 0.29 2.56 -1.60; O -0.80 1.01 3.03; Ga 0.91 1.59 2.78; O -3.01 0.63 1.33; O -2.20 -2.33 1.07", "H's_wavenumbers_cm⁻¹": [1922, 615, 573], "formation_energy_eV": {"r²SCAN": 3.06, "HSE06": 3.11, "DD-PBE0": 3.57, "HISS": 3.62, "HSE06, relaxed": 3.13}, "of_which_the_images'_correction_in_r²SCAN_eV": 0.09, "to_add_for_a_free_energy_eV": {"note": "Those two gases can't be in equilibrium together. In H₂, water sets a far lower potential for O, which wasn't calculated."}}, {"charge": "0", "starting_structures": "11, of which 4 gave electrons to the conduction band", "hydrogen_is": "H on metal", "hydrogen": [{"nearest_O_Å": 2.825, "its_metals": "Ga at 1.53 Å (3 O)", "Bader_charge_e": -0.33}], "trapped_electrons": {"of_the_highest_filled_level": "In with 4 O has 20% (and gains 0.37 e), Ga with 3 O has 19% (and gains 0.43 e)", "closest_of_those_metals": "In–Ga at 2.93 Å, against 3.75 in the perfect film"}, "from_the_chosen_site_Å": 0.66, "film's_change": {"furthest_move": "O by 2.29 Å", "move_over_0.5_Å": "7 O, 1 In, 2 Ga and 1 Zn", "bonds_broken": "5 In–O and 3 Ga–O", "bonds_made": "3 In–O and 1 Zn–O"}, "trapped_electrons'_Kohn–Sham_level_eV": {"r²SCAN": -1.24, "HSE06": -1.99, "DD-PBE0": -2.99, "HISS": -2.73, "HSE06, relaxed": -1.89}, "formation_energy_eV": {"r²SCAN": 4.46, "HSE06": 4.47, "DD-PBE0": 4.53, "HISS": 4.83, "HSE06, relaxed": 4.46}}, {"charge": "−1", "starting_structures": "101, of which 34 gave electrons to the conduction band, 5 trapped their charge elsewhere in the film and 2 went to another place or bonding", "hydrogen_is": "H on metal", "hydrogen": [{"nearest_O_Å": 2.828, "its_metals": "Ga at 1.53 Å (3 O)", "Bader_charge_e": -0.32}], "trapped_electrons": {"of_the_highest_filled_level": "Ga with 3 O has 20% (and gains 0.66 e), In with 4 O has 19% (and gains 0.58 e)", "closest_of_those_metals": "Ga–In at 2.60 Å, against 3.75 in the perfect film"}, "from_the_chosen_site_Å": 0.66, "film's_change": {"furthest_move": "O by 2.35 Å", "move_over_0.5_Å": "7 O, 2 Ga, 1 In and 1 Zn", "bonds_broken": "5 In–O and 3 Ga–O", "bonds_made": "3 In–O, 1 Ga–O and 1 Zn–O"}, "atoms_within_3.5_Å_xyz": "H 0.00 0.00 0.00; Ga 0.79 1.27 -0.30; O 0.76 2.46 1.17; O -0.14 -2.87 -0.19; O -2.38 -0.85 -1.46; O 0.39 2.50 -1.63; O 2.67 1.27 -0.61; O 1.55 -0.42 -2.56; O -2.90 0.49 1.35; O -0.80 1.15 3.02; Ga 0.94 1.60 2.77; Ga -1.64 -2.61 -1.33", "H's_wavenumbers_cm⁻¹": [2060, 604, 523], "trapped_electrons'_Kohn–Sham_level_eV": {"r²SCAN": -0.98, "HSE06": -1.7, "DD-PBE0": -2.67, "HISS": -2.34}, "formation_energy_eV": {"r²SCAN": 3.71, "HSE06": 3.37, "DD-PBE0": 2.97, "HISS": 3.29}, "of_which_the_images'_correction_in_r²SCAN_eV": 0.09, "to_add_for_a_free_energy_eV": {"note": "Those two gases can't be in equilibrium together. In H₂, water sets a far lower potential for O, which wasn't calculated."}}], "level_(+1/−1)_from_the_conduction_edge_eV": {"r²SCAN": 0.33, "HSE06": 0.13, "DD-PBE0": -0.3, "HISS": -0.17}, "stable_charge_at_the_conduction_edge,_before_any_hop": {"r²SCAN": "+1", "HSE06": "+1", "DD-PBE0": "−1", "HISS": "−1"}, "those_methods_agree_on_it": false, "formation_energy_of_this_site's_vacancy_with_no_H,_before_any_settling_elsewhere,_by_charge_eV": {"+2": {"r²SCAN": 4.28, "HSE06": 4.54, "DD-PBE0": 5.5, "HISS": 5.63}, "0": {"r²SCAN": 3.9, "HSE06": 3.71, "DD-PBE0": 3.78, "HISS": 4.03, "HSE06, relaxed": 3.69}}, "energy_of_filling_it_from_H₂,_for_each_H,_with_electrons_at_the_conduction_edge_eV": {"from charge 0 to +1": {"r²SCAN": -0.84, "HSE06": -0.6, "DD-PBE0": -0.21, "HISS": -0.41, "HSE06, relaxed": -0.56}, "from charge +2 to +1": {"r²SCAN": -1.22, "HSE06": -1.43, "DD-PBE0": -1.93, "HISS": -2.01}}, "notes": ["At charge 0, the program warns of unconfirmed_state in r²SCAN, HSE06, DD-PBE0, HISS and relaxed HSE06.", "At charge −1, relaxing in HSE06 led to another structure, with a move of 0.5 Å, so that has no value.", "At charge −1, the film doesn't go back once the defect is undone, but in r²SCAN stays 0.10 eV over where it began."], "note_on_the_runs": "A run of rough relaxations has up to four, with the time of all and the steps of the longest.", "run_times": ["rough r²SCAN relaxations of a search, in our DFT code, 26 runs (171 atoms): 32 to 656 s each on 8 vCPUs (AMD EPYC).", "relaxations with a learned potential, and not DFT, 2 runs (171 atoms): 6 to 11 s each on one shared H100.", "rough r²SCAN relaxations of a search, in our DFT code, 65 runs (171 atoms): 75 to 2,079 s each on 4 vCPUs (AMD EPYC, AMD EPYC 9755, Intel Xeon).", "r²SCAN relaxation and single point, in our DFT code, 7 runs (171 atoms): 171 to 1,069 s each on 8 vCPUs (AMD EPYC, AMD EPYC 9755, Intel Xeon).", "single points in HSE06, DD-PBE0, HISS, with the search for lower states, in our DFT code, 3 runs (171 atoms): 43 to 207 s each on one H100.", "HSE06 relaxation and single point, in our DFT code, 3 runs (171 atoms): 25 to 73 s each on one H100.", "single points in HSE06, DD-PBE0, HISS, with the search for lower states, in our DFT code, 2 runs (171 atoms): 38 to 49 s each on one H200.", "HSE06 relaxation and single point, in our DFT code, 2 runs (171 atoms): 24 to 27 s each on one H200.", "r²SCAN force constants by finite differences, in our DFT code, 3 runs (171 atoms): 198 to 409 s each on 8 vCPUs (AMD EPYC, AMD EPYC 9755).", "the molecule O₂ in each method, in our DFT code (2 atoms): 88 s on one H200.", "the molecule H₂ in each method, in our DFT code (2 atoms): 43 s on one H200.", "single points in r²SCAN, HSE06, DD-PBE0, HISS, with the search for lower states, in our DFT code (171 atoms): 123 s on one H200.", "single points in HSE06, with the search for lower states, in our DFT code (171 atoms): 39 s on one H200."]}